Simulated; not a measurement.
{"formula": "FeIn2AlO6", "space_group": "R3", "property": "magnetic ordering temperature, exchange couplings and magnons", "method": {"name": "r²SCAN+U (U = 2.5 eV on Fe) fit to collinear orders' energies, with a classical Monte Carlo", "program": "The DFT code and UppASD 6.0.2", "known_error": "On oxides and fluorides with a U it was mostly too low, and came within a quarter of the measured ordering temperature for 7 of 9 in our first test but only 1 of 11 in a second, where it gave 0.1 to 2 times the measured one, and it was far too high for a ferromagnetic iodide."}, "notes": ["The couplings are from the energies of collinear orders, with the relaxed crystal held. 18 runs were made, in cells of up to 40 atoms. The k-meshes have 24 to 60 points.", "The Curie–Weiss temperature is much rougher than an ordering temperature, and can have the wrong sign where couplings compete.", "A coupling's neighbours are the number of such pairs that an atom of its first site has, on average.", "With the same couplings, quantum spins S would have mean-field and Curie–Weiss temperatures (S + 1)/S times as large as these classical ones.", "With a U the couplings and magnons may still be too strong. Classical spins order too low, which can hide that in the temperature.", "The remaining notes are on the crystal's structure and ground state.", "In our tests on oxides, the gap in r²SCAN with a U missed measured ones by 0.5 eV on average, and was about as often too wide as too narrow.", "r²SCAN+U can choose the wrong magnetic order, or give one to a crystal that really has none."], "caution": "Some of these results are doubtful; see the notes after them.", "structure": {"cell": {"a": 5.222, "c": 13.735}, "sites": [["Fe", "3a", 0, 0, 0], ["In", "3a", 0, 0, 0.2173], ["In", "3a", 0, 0, 0.7218], ["Al", "3a", 0, 0, 0.5046], ["O", "9b", 0.0031, 0.3854, 0.77], ["O", "9b", 0.0255, 0.6292, 0.2655]], "relaxed_in": "r²SCAN+U (U = 2.5 eV on Fe)", "starting_structure": "a calculated one from the Alexandria database"}, "values": {"neel_temperature_K": 3.6, "mean_field_temperature_K": 9.4, "curie_weiss_temperature_K": -29, "model_keeps_the_order": true, "magnon_bandwidth_meV": 1.9, "fastest_magnon_speed_km_per_s": 1.1, "mean_spins_with_what_they_induce_μB": {"Fe": 5.0}, "chief_couplings": [{"pair": "Fe–Fe", "distance_Å": 5.22, "neighbours": 6, "spins": "67% opposed", "J_meV": -0.6}, {"pair": "Fe–Fe", "distance_Å": 5.48, "neighbours": 6, "spins": "67% opposed", "J_meV": -0.59}, {"pair": "Fe–Fe", "distance_Å": 7.57, "neighbours": 6, "spins": "parallel", "J_meV": -0.01}, {"pair": "Fe–Fe", "distance_Å": 9.04, "neighbours": 6, "spins": "67% opposed", "J_meV": -0.05}]}, "ground_state": {"method": "r²SCAN+U", "program": "dft", "energy_above_hull_meV_per_atom": 60, "magnetic_order": "antiferromagnetic"}, "notes_on_the_results": {"notes": ["They are fitted to E = −Σ J e·e over pairs of unit vectors, so a positive J favours parallel spins. There are 6 couplings, out to 9.2 Å, which take in those of longer bonds. Of the couplings, 2 are too small to tell from none, and taken as none. The fit misses the energies by 0.01 meV per spin, where those energies span 5.0 meV per spin.", "All of one atom's couplings add up to: Fe +2.43 meV. In such a sum each counts as positive where it favours this order. In the model, parallel spins lie 5.0 meV per spin above this order, with the structure held.", "Cooled in UppASD, the model ends in a spiral or canted state, under 0.01 meV per spin below this order. That gain is only 0.3% of the cooled state's energy. In that state the Fe–Fe pairs at 5.22 Å that are opposed in this order have a mean cosine of −0.95, and the Fe–Fe pairs at 5.48 Å that are parallel in this order have a mean cosine of +0.81. That is so near to this order that it counts as the same.", "Couplings that oppose this order cancel 51% of those that favour it. The Monte Carlo's figure is sensitive to errors in that share.", "The magnons are from linear spin-wave theory without anisotropy. The long waves' speed in the slowest direction couldn't be settled."]}, "run_times": {"this_property": ["r²SCAN+U single point, 16 runs (spin-polarised): from 9 s (20 atoms, 48 k-points) to 31 s (40 atoms, 30 k-points) on 16 vCPUs (AMD EPYC), summing to 4.9 min.", "r²SCAN+U single point, 2 runs (20 atoms, 49 k-points, spin-polarised): 11 to 13 s each on 4 vCPUs (AMD EPYC).", "UppASD, classical Heisenberg Monte Carlo temperature scan with the model's ground state and spin waves (2 spins and 24 couplings per cell, supercells of some thousands of spins): 39 s on 16 vCPUs (AMD EPYC).", "Together these used 91 vCPU-minutes."]}}